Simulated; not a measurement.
{"formula": "Ni2CoSbO6", "space_group": "P1", "property": "Mössbauer parameters", "of": {"nucleus": "121Sb"}, "method": {"name": "r²SCAN", "program": "dft", "known_error": "In our tests its isomer shifts missed 16 measured ones by 0.5 mm/s on average, and its quadrupole couplings missed 83 measured ones of various elements, three of them Sb's, by 10% in the median."}, "notes": ["The parameters are for atoms at rest. Velocities are for the γ ray of 37.13 keV. They are calculated without the U, on the structure and in the magnetic order that r²SCAN+U gave. The coupling is eQVzz, for the ground level's tabulated quadrupole moment Q of −543 mb (Stone, IAEA, INDC(NDS)-0833, 2021).", "The hyperfine field rests on the calculated magnetic order, leaves out its orbital and dipolar parts, and isn't given as a value. At Sb in Pd₂MnSb it was 15% too large (Phys. Rev. C 13, OSTI 7362589).", "The isomer shift is against InSb, from the density at the nucleus by a straight line that is fitted to the measured shifts of 16 sites. In our tests that line put InSb itself at +0.47 mm/s, and not at zero. How well it ranks similar crystals hasn't been tested.", "Spin–orbit coupling is left out, which can move the gradients at and beside Sb. In our tests it moved some heavy elements' by next to nothing, and Bi's in Bi₂Se₃ by over half.", "The gradients are those of the magnetic state, whose order, uneven filling of the orbitals or slight distortion can give a site a gradient or an asymmetry that the structure's symmetry forbids.", "The remaining notes are on the crystal's structure and ground state.", "In our tests on oxides, the gap in r²SCAN with a U missed measured ones by 0.5 eV on average, and was about as often too wide as too narrow.", "r²SCAN+U can choose the wrong magnetic order, or give one to a crystal that really has none."], "caution": "The crystal's structure or ground state is in some doubt; see the notes after the results.", "values": {"sites": {"Sb": {"isomer_shift_mm_per_s": 7.07, "quadrupole_coupling_mm_per_s": -2.54, "Vzz_1e21_V_per_m2": 5.79, "asymmetry": 0.24, "Vzz_axis": "towards a neighbouring O", "contact_hyperfine_field_T": null}}}, "structure": {"cell": {"a": 5.073, "b": 5.128, "c": 5.429, "alpha": 90.69, "beta": 117.16, "gamma": 119.72}, "sites": [["Ni", "1a", 0, 0, 0], ["Ni", "1a", 0.0108, 0.5026, 0.5168], ["Co", "1a", 0.5968, 0.7965, 0.3873], ["Sb", "1a", 0.6035, 0.2996, 0.9046], ["O", "1a", 0.1001, 0.4092, 0.1929], ["O", "1a", 0.1164, 0.1996, 0.7015], ["O", "1a", 0.5022, 0.9138, 0.6949], ["O", "1a", 0.5001, 0.0958, 0.1958], ["O", "1a", 0.7793, 0.699, 0.1957], ["O", "1a", 0.7861, 0.5869, 0.7043]], "relaxed_in": "r²SCAN+U (U = 2.4 eV on Ni and 2.3 eV on Co)", "starting_structure": "a calculated one from the Alexandria database"}, "ground_state": {"method": "r²SCAN+U", "program": "dft", "energy_above_hull_meV_per_atom": 65, "magnetic_order": "antiferromagnetic", "kind_of_order_is_decided_in_this_method": false}, "notes_on_the_results": {"notes": ["At Sb the calculation gives a contact hyperfine field of size 2.8 T.", "By Löwdin's projections, Sb's valence shell holds 1.03 s and 1.79 p electrons, of which the p orbital along the axis of Vzz holds 0.60 electrons, and the two across it 0.60 each on average. These counts move charge from anions to cations, so they compare only between sites with like neighbours, and to about 0.03 electron. In our tests an imbalance of under 0.2 electron followed the gradient poorly. In a few test crystals an s electron was worth about −19 mm/s of shift, and a p electron +1.", "The remaining notes are on the crystal's structure and ground state.", "The electrons with a U may settle in several states, and this is the lowest that a search found in this cell."]}, "run_times": {"this_property": ["r²SCAN single point, 3 runs (20 atoms, spin-polarised): from 52 s (60 k-points) to 2.7 min (192 k-points) on 16 vCPUs (AMD EPYC), summing to 6.0 min.", "r²SCAN single point with electric field gradients (20 atoms, 192 k-points, spin-polarised): 2.2 min on 16 vCPUs (AMD EPYC).", "Together these used 2.2 vCPU-hours."]}}